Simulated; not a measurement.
{"formula": "Cs6Au2BrCl3", "space_group": "C2/m", "property": "Bader charges", "method": {"name": "r²SCAN+rVV10, with Bader's analysis of the density", "program": "our DFT code", "known_error": "In our tests on over 100 crystals, our DFT code's and VASP's mean charges of an element differed by 0.01 e in the median, and by about 0.3 e at most, in perchlorates, where our DFT code's match a calculation with all the electrons."}, "notes": ["A Bader charge is not an oxidation state: in a salt it's usually smaller, and in an alloy it also counts how the atoms share the space.", "Our own script averages the atoms' charges, and gives any maximum of the density on a bond between two like atoms of a non-metal or metalloid to those atoms.", "The values leave out spin–orbit coupling.", "The remaining notes are on the crystal's structure and ground state.", "In our tests on compounds of Rh, Ir, Pd, Pt or Au with oxygen or a halogen, the gap in r²SCAN+rVV10 was typically 30 to 50% narrower than HSE06's, which may itself be too wide."], "structure": {"cell": {"a": 21.758, "b": 4.961, "c": 10.005, "beta": 103.8}, "sites": [["Cs", "4i", 0.1637, 0, 0.5931], ["Cs", "4i", 0.1698, 0, 0.0805], ["Cs", "4i", 0.4983, 0, 0.2574], ["Au", "4i", 0.3322, 0, 0.6621], ["Br", "2a", 0, 0, 0], ["Cl", "2c", 0, 0, 0.5], ["Cl", "4i", 0.3339, 0, 0.1637]], "relaxed_in": "r²SCAN+rVV10", "starting_structure": "a calculated one from the Alexandria database"}, "values": {"mean_charges_e": {"Cs": 0.83, "Au": -0.78, "Br": -0.83, "Cl": -0.85}, "mean_basin_volumes_Å3": {"Cs": 40.1, "Au": 50.6, "Br": 47.8, "Cl": 39.8}}, "ground_state": {"method": "r²SCAN+rVV10", "program": "our DFT code", "energy_above_hull_meV_per_atom": 65, "magnetic_order": "none"}, "notes_on_the_results": {"notes": ["The basins leave out 3% of the cell, where the density is under 0.001 electrons per bohr³."]}, "run_times": {"this_property": ["Our DFT code, r²SCAN+rVV10 single point with Bader charges (12 atoms, 96 k-points): 28 s on 16 vCPUs (Intel Xeon)."]}}